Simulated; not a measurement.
{"material": "amorphous Zn₀.₉Hf₀.₁O₁.₁ on Ge", "family": "amorphous insulators on silicon, germanium and other cubic channels", "design": {"channel": "Ge", "host": "Zn", "guest": "Hf", "share": 0.1, "nitrogen": 0}, "what": "one periodic stack of amorphous Zn₀.₉Hf₀.₁O₁.₁ and Ge(001), with two interfaces", "formula": "Hf8Zn70Ge88O102", "method": "A stack is periodic, with two abrupt interfaces on Ge(001), and has no native oxide, interlayer, hydrogen or fixed charge. The insulator has just enough extra anions to take the electrons of the faces' cut bonds. The insulator was melted and quenched between the faces by the learned potential PET-MAD, with every mass set to 25 u, under restraints that keep the channel whole, its back bonds free of anions, the anions apart and the film unpolarised. Then r²SCAN relaxed it for up to about eight steps at one k-point, with the channel's inner planes held, and lined up the two sides by the potentials at their atoms. The insulator's edges are medians over 6 cells of the glass alone, which PET-MAD quenched and r²SCAN relaxed. They are from PBE0 with 1/ε∞ of exact exchange, in one snapshot of PET-MAD's zero-point and 300 K vibrations. The channel's edges are HSE06's at r²SCAN's lattice, with the valence edge raised as spin–orbit coupling raises r²SCAN's. The code is our DFT code, but for the channel's lattice and spin–orbit shift and the glass's ε∞, which are VASP's.", "check_against_measurements": {"summary": "This method failed its check, against internal photoemission from one group on 12 channels and photoemission from seven groups on silicon. Between channels, a change in the insulator's conduction edge over the channel's valence edge was 0.68 eV off (root mean square), where 0.5 was allowed and predicting no change gives 0.70. A change of insulator was 0.69 eV off for electrons, against 0.64, and 0.87 for holes, against 0.92. Without silica, both were about twice as far off as predicting no change. Against internal photoemission, the conduction edges of insulators other than silica lay 0.5 eV too low on silicon, on average, and 0.5 eV too high on germanium. Barriers for holes were 0.7 eV too high on average, and Al₂O₃'s and HfO₂'s on silicon 0.9 to 2.3 eV too high. Nine of the alloy channels weren't compared, SiGe among them. The channel's gap, which the barrier for electrons subtracts, is unchecked, as are the density, the permittivity and the bonds.", "properties": {}}, "caveats": ["The potential feels no long-range field, and it sets where the ions near the interface end up, and so the interface's dipole. Melting eight pairs again in r²SCAN moved their mean barriers by up to 0.7 eV, and the standard errors leave that out.", "A stack has a gap if r²SCAN gives it over 0.3 eV at its one k-point. The others are averaged in, and the mean is unsound if they are the majority.", "By our own rule, a cell is partly crystallised if its cations' strongest Bragg peak is over half a perfect crystal's. Glassy ones have 0.15 to 0.4 of it, and some lie between.", "The hybrid's gaps of these glasses can miss those of real films by about 2 eV either way. Silica's is 9.9 eV against a measured 8.9 (Afanas'ev and Stesmans, 2000)."], "this_stack": {"electron_barrier_ev": -0.056, "hole_barrier_ev": 2.817, "r2scan_gap_at_one_k_point_ev": 0.522}, "mean_of_all_stacks": {"electron_barrier_ev": 0.421, "hole_barrier_ev": 2.34, "percent_with_a_gap": 80.0}, "partly_crystallised": false, "strongest_bragg_peak_of_the_cations": 0.182, "mean_atom_of_the_channel_faces": {"bonds_to_insulator_anions": 2.188, "bonds_to_insulator_cations": 0.0, "bonds_along_the_face": 0.0, "share_with_under_four_bonds": 0.0}, "largest_force_left_ev_angstrom": 0.082, "quench_ps": 15.6, "structure_from_learned_potential": {"lattice_angstrom": [[11.361, 0.0, 0.0], [0.0, 11.361, 0.0], [0.0, 0.0, 34.182]], "sites_fractional": [["Ge", 0.0263, 0.0237, 0.4193], ["Ge", 0.2467, 0.2256, 0.4129], ["Ge", 0.9978, 0.483, 0.4074], ["Ge", 0.2696, 0.7882, 0.4163], ["Ge", 0.5183, 0.9535, 0.4416], ["Ge", 0.7751, 0.2758, 0.4177], ["Ge", 0.5078, 0.5248, 0.4205], ["Ge", 0.7411, 0.7174, 0.4157], ["Ge", 0.1346, 0.3635, 0.3708], ["Ge", 0.3975, 0.1046, 0.3779], ["Ge", 0.1269, 0.8869, 0.3738], ["Ge", 0.3759, 0.6357, 0.3764], ["Ge", 0.6178, 0.3747, 0.3784], ["Ge", 0.8803, 0.1282, 0.3773], ["Ge", 0.6235, 0.8732, 0.3816], ["Ge", 0.8786, 0.6224, 0.3711], ["Ge", 0.9991, 0.2477, 0.3316], ["Ge", 0.2557, 0.0077, 0.3324], ["Ge", 0.0038, 0.7546, 0.3333], ["Ge", 0.254, 0.5036, 0.3337], ["Ge", 0.4964, 0.2478, 0.3347], ["Ge", 0.7494, 0.0007, 0.3371], ["Ge", 0.5025, 0.755, 0.3343], ["Ge", 0.7453, 0.4965, 0.3334], ["Ge", 0.125, 0.125, 0.2908], ["Ge", 0.375, 0.375, 0.2908], ["Ge", 0.125, 0.625, 0.2908], ["Ge", 0.375, 0.875, 0.2908], ["Ge", 0.625, 0.125, 0.2908], ["Ge", 0.875, 0.375, 0.2908], ["Ge", 0.625, 0.625, 0.2908], ["Ge", 0.875, 0.875, 0.2908], ["Ge", 0.0, 0.0, 0.2493], ["Ge", 0.25, 0.25, 0.2493], ["Ge", 0.0, 0.5, 0.2493], ["Ge", 0.25, 0.75, 0.2493], ["Ge", 0.5, 0.0, 0.2493], ["Ge", 0.75, 0.25, 0.2493], ["Ge", 0.5, 0.5, 0.2493], ["Ge", 0.75, 0.75, 0.2493], ["Ge", 0.125, 0.375, 0.2077], ["Ge", 0.375, 0.125, 0.2077], ["Ge", 0.125, 0.875, 0.2077], ["Ge", 0.375, 0.625, 0.2077], ["Ge", 0.625, 0.375, 0.2077], ["Ge", 0.875, 0.125, 0.2077], ["Ge", 0.625, 0.875, 0.2077], ["Ge", 0.875, 0.625, 0.2077], ["Ge", 0.0, 0.25, 0.1662], ["Ge", 0.25, 0.0, 0.1662], ["Ge", 0.0, 0.75, 0.1662], ["Ge", 0.25, 0.5, 0.1662], ["Ge", 0.5, 0.25, 0.1662], ["Ge", 0.75, 0.0, 0.1662], ["Ge", 0.5, 0.75, 0.1662], ["Ge", 0.75, 0.5, 0.1662], ["Ge", 0.125, 0.125, 0.1246], ["Ge", 0.375, 0.375, 0.1246], ["Ge", 0.125, 0.625, 0.1246], ["Ge", 0.375, 0.875, 0.1246], ["Ge", 0.625, 0.125, 0.1246], ["Ge", 0.875, 0.375, 0.1246], ["Ge", 0.625, 0.625, 0.1246], ["Ge", 0.875, 0.875, 0.1246], ["Ge", 0.0016, 0.9991, 0.081], ["Ge", 0.2437, 0.257, 0.0835], ["Ge", 0.9971, 0.5037, 0.0815], ["Ge", 0.252, 0.7502, 0.0816], ["Ge", 0.5027, 0.9989, 0.0815], ["Ge", 0.7558, 0.246, 0.0805], ["Ge", 0.5017, 0.4988, 0.0844], ["Ge", 0.7457, 0.7576, 0.0821], ["Ge", 0.1216, 0.3794, 0.0386], ["Ge", 0.3734, 0.1318, 0.0457], ["Ge", 0.1337, 0.8783, 0.0389], ["Ge", 0.3807, 0.6226, 0.0424], ["Ge", 0.628, 0.3795, 0.0429], ["Ge", 0.875, 0.1147, 0.0356], ["Ge", 0.6339, 0.8885, 0.0354], ["Ge", 0.8829, 0.6441, 0.0419], ["Ge", 0.0238, 0.2321, 0.995], ["Ge", 0.2423, 0.0329, 0.0006], ["Ge", 0.0085, 0.763, 0.9916], ["Ge", 0.2742, 0.4836, 0.0001], ["Ge", 0.4855, 0.2649, 0.0049], ["Ge", 0.7819, 0.9788, 0.981], ["Ge", 0.5168, 0.7346, 0.0004], ["Ge", 0.7337, 0.5307, 0.0055], ["Zn", 0.0327, 0.9193, 0.9255], ["Zn", 0.7192, 0.0984, 0.6509], ["O", 0.1329, 0.5748, 0.8224], ["O", 0.1908, 0.7181, 0.5972], ["O", 0.0638, 0.0629, 0.7198], ["O", 0.2326, 0.2474, 0.5561], ["O", 0.5625, 0.5428, 0.6351], ["O", 0.2904, 0.1598, 0.6664], ["O", 0.7706, 0.1141, 0.9542], ["O", 0.4604, 0.2786, 0.6178], ["Zn", 0.6381, 0.2321, 0.7167], ["O", 0.4846, 0.1934, 0.7334], ["O", 0.289, 0.9278, 0.8812], ["Zn", 0.0847, 0.6694, 0.4835], ["Hf", 0.5523, 0.3534, 0.8306], ["Zn", 0.8993, 0.9111, 0.8006], ["O", 0.7493, 0.8754, 0.8352], ["O", 0.847, 0.9921, 0.6707], ["Zn", 0.3312, 0.3229, 0.6587], ["Zn", 0.4306, 0.3293, 0.926], ["O", 0.7728, 0.4601, 0.9603], ["Zn", 0.2065, 0.1796, 0.4953], ["Hf", 0.6679, 0.4696, 0.9093], ["Zn", 0.1169, 0.8674, 0.6073], ["O", 0.0622, 0.0476, 0.8923], ["Zn", 0.0989, 0.3475, 0.5528], ["Zn", 0.0665, 0.3894, 0.6331], ["O", 0.3267, 0.9883, 0.96], ["Zn", 0.1012, 0.1893, 0.8027], ["Zn", 0.1056, 0.6103, 0.5611], ["O", 0.4297, 0.4871, 0.5598], ["O", 0.0047, 0.2225, 0.6456], ["O", 0.544, 0.7839, 0.8699], ["Zn", 0.7283, 0.8968, 0.7062], ["Hf", 0.3043, 0.5835, 0.826], ["Zn", 0.1408, 0.6356, 0.9196], ["O", 0.7025, 0.2719, 0.6653], ["Zn", 0.3734, 0.0644, 0.909], ["Zn", 0.3283, 0.5716, 0.719], ["O", 0.7797, 0.1154, 0.596], ["O", 0.216, 0.7597, 0.4644], ["O", 0.3392, 0.7394, 0.8007], ["Hf", 0.9898, 0.8934, 0.6979], ["Hf", 0.3746, 0.3302, 0.7552], ["Zn", 0.3816, 0.8197, 0.851], ["O", 0.7979, 0.639, 0.5929], ["O", 0.1039, 0.8304, 0.7386], ["Zn", 0.5963, 0.9521, 0.846], ["Zn", 0.2715, 0.8213, 0.6822], ["O", 0.9761, 0.9708, 0.4636], ["O", 0.3011, 0.5035, 0.7715], ["O", 0.4079, 0.7868, 0.6439], ["Zn", 0.5934, 0.5463, 0.5792], ["Zn", 0.1196, 0.4484, 0.7704], ["Zn", 0.0537, 0.4372, 0.8494], ["Zn", 0.1906, 0.974, 0.7507], ["O", 0.1336, 0.9123, 0.6614], ["Zn", 0.8182, 0.7337, 0.9332], ["O", 0.01, 0.72, 0.5296], ["O", 0.0753, 0.5373, 0.4486], ["O", 0.6348, 0.6395, 0.985], ["O", 0.8643, 0.9197, 0.7449], ["Hf", 0.6817, 0.6966, 0.8424], ["Zn", 0.8244, 0.1756, 0.8279], ["O", 0.5375, 0.0199, 0.8958], ["O", 0.5223, 0.2109, 0.9584], ["O", 0.0173, 0.4652, 0.5808], ["O", 0.4321, 0.5267, 0.4654], ["Zn", 0.7104, 0.9952, 0.5639], ["Zn", 0.8639, 0.735, 0.5547], ["O", 0.04, 0.5876, 0.7503], ["O", 0.4148, 0.2337, 0.8143], ["Zn", 0.8866, 0.5758, 0.7722], ["O", 0.2953, 0.6675, 0.8825], ["O", 0.5879, 0.6349, 0.5274], ["O", 0.8465, 0.6339, 0.8252], ["Zn", 0.1303, 0.1277, 0.6724], ["O", 0.6406, 0.6046, 0.4361], ["Zn", 0.2948, 0.2987, 0.8523], ["O", 0.0629, 0.0096, 0.585], ["O", 0.6427, 0.5061, 0.8469], ["Zn", 0.2422, 0.595, 0.6334], ["O", 0.5533, 0.0406, 0.6579], ["Hf", 0.4744, 0.8138, 0.7619], ["O", 0.6973, 0.3973, 0.5852], ["Zn", 0.9445, 0.0976, 0.612], ["O", 0.3714, 0.4093, 0.7038], ["O", 0.9469, 0.0994, 0.8007], ["Zn", 0.7185, 0.5914, 0.492], ["Zn", 0.3488, 0.3536, 0.5806], ["O", 0.5334, 0.9181, 0.4923], ["Zn", 0.4698, 0.0341, 0.7101], ["O", 0.9301, 0.9012, 0.9755], ["O", 0.1304, 0.7898, 0.948], ["O", 0.2148, 0.546, 0.518], ["O", 0.5853, 0.9185, 0.7344], ["Zn", 0.2885, 0.8416, 0.9331], ["Zn", 0.5965, 0.3779, 0.6368], ["O", 0.7129, 0.2905, 0.8122], ["O", 0.7864, 0.1125, 0.8778], ["Zn", 0.563, 0.8607, 0.9215], ["O", 0.3451, 0.914, 0.7279], ["Zn", 0.8189, 0.4497, 0.8396], ["Zn", 0.5992, 0.8035, 0.5294], ["O", 0.2359, 0.4288, 0.6241], ["O", 0.1249, 0.2836, 0.8542], ["O", 0.9206, 0.82, 0.8954], ["Zn", 0.8244, 0.9513, 0.8836], ["O", 0.9374, 0.7359, 0.6759], ["O", 0.7523, 0.5093, 0.7481], ["Zn", 0.3955, 0.6066, 0.9235], ["O", 0.5048, 0.4855, 0.9288], ["Zn", 0.4574, 0.02, 0.5436], ["Zn", 0.0351, 0.6012, 0.693], ["Zn", 0.2116, 0.0764, 0.5681], ["Zn", 0.8437, 0.482, 0.5713], ["O", 0.5435, 0.1057, 0.4419], ["O", 0.3093, 0.2226, 0.9045], ["O", 0.6687, 0.7845, 0.6651], ["Zn", 0.8024, 0.7029, 0.6439], ["O", 0.4697, 0.9403, 0.8086], ["O", 0.1384, 0.1332, 0.977], ["O", 0.7221, 0.6374, 0.8998], ["O", 0.4482, 0.7625, 0.952], ["O", 0.3688, 0.7638, 0.5353], ["Zn", 0.4147, 0.1107, 0.6295], ["O", 0.2497, 0.5492, 0.954], ["Zn", 0.8736, 0.3139, 0.6793], ["O", 0.4777, 0.6637, 0.7239], ["O", 0.8894, 0.3858, 0.4296], ["Zn", 0.6728, 0.2423, 0.572], ["O", 0.3668, 0.9009, 0.4375], ["O", 0.2896, 0.0384, 0.5148], ["Zn", 0.101, 0.7238, 0.7814], ["Zn", 0.3563, 0.8178, 0.5898], ["Zn", 0.5946, 0.5618, 0.7559], ["O", 0.948, 0.6499, 0.9598], ["O", 0.8122, 0.2309, 0.7299], ["O", 0.8287, 0.488, 0.5142], ["Zn", 0.1751, 0.4247, 0.478], ["O", 0.3507, 0.9986, 0.5909], ["O", 0.04, 0.8301, 0.8233], ["Zn", 0.3047, 0.8793, 0.4966], ["Zn", 0.8005, 0.3572, 0.7666], ["Zn", 0.976, 0.6998, 0.8579], ["Zn", 0.5585, 0.8833, 0.6332], ["O", 0.8277, 0.3803, 0.892], ["Zn", 0.899, 0.358, 0.4888], ["Zn", 0.1394, 0.9571, 0.8494], ["O", 0.1399, 0.1246, 0.4362], ["O", 0.9971, 0.2908, 0.9454], ["O", 0.058, 0.3065, 0.5001], ["Zn", 0.8645, 0.2174, 0.9161], ["O", 0.5228, 0.4142, 0.7747], ["O", 0.3912, 0.4426, 0.8486], ["O", 0.7599, 0.2478, 0.469], ["O", 0.9429, 0.4049, 0.8023], ["Zn", 0.6337, 0.1494, 0.917], ["O", 0.37, 0.3635, 0.986], ["O", 0.1968, 0.295, 0.769], ["O", 0.9732, 0.4516, 0.6746], ["O", 0.2072, 0.0453, 0.803], ["O", 0.2146, 0.6495, 0.6858], ["Zn", 0.627, 0.158, 0.4856], ["Hf", 0.391, 0.5942, 0.5178], ["Zn", 0.9306, 0.4734, 0.9327], ["O", 0.5996, 0.1283, 0.539], ["Zn", 0.1324, 0.1947, 0.9082], ["Zn", 0.5288, 0.6709, 0.6681], ["O", 0.2763, 0.2989, 0.4582], ["O", 0.5889, 0.3046, 0.8876], ["O", 0.7219, 0.8808, 0.9417], ["O", 0.8013, 0.7349, 0.4633], ["Zn", 0.8705, 0.8734, 0.4869], ["O", 0.5913, 0.7025, 0.792], ["Zn", 0.9102, 0.0985, 0.7432], ["O", 0.5691, 0.9009, 0.5764], ["O", 0.0208, 0.5513, 0.8909], ["O", 0.7779, 0.8679, 0.5334], ["Zn", 0.3732, 0.0739, 0.8074]]}, "structure_after_r2scan": {"lattice_angstrom": [[11.361, 0.0, 0.0], [0.0, 11.361, 0.0], [0.0, 0.0, 34.182]], "sites_fractional": [["Ge", 0.0267, 0.0175, 0.4182], ["Ge", 0.2509, 0.2133, 0.4118], ["Ge", 0.9983, 0.4758, 0.4065], ["Ge", 0.2718, 0.7802, 0.4145], ["Ge", 0.519, 0.9391, 0.4409], ["Ge", 0.7739, 0.2722, 0.4158], ["Ge", 0.5097, 0.5184, 0.4182], ["Ge", 0.7452, 0.7063, 0.4142], ["Ge", 0.1371, 0.3569, 0.3711], ["Ge", 0.4036, 0.0948, 0.3763], ["Ge", 0.1276, 0.8811, 0.3734], ["Ge", 0.3782, 0.6305, 0.3753], ["Ge", 0.6155, 0.3681, 0.3772], ["Ge", 0.8821, 0.1254, 0.3769], ["Ge", 0.6289, 0.8634, 0.3818], ["Ge", 0.8823, 0.6158, 0.3696], ["Ge", 0.9988, 0.2465, 0.3309], ["Ge", 0.2548, 0.0069, 0.332], ["Ge", 0.0031, 0.753, 0.3321], ["Ge", 0.2523, 0.5006, 0.333], ["Ge", 0.4922, 0.244, 0.333], ["Ge", 0.7495, 0.9985, 0.3365], ["Ge", 0.5027, 0.7534, 0.3335], ["Ge", 0.7433, 0.4933, 0.3326], ["Ge", 0.125, 0.125, 0.2908], ["Ge", 0.375, 0.375, 0.2908], ["Ge", 0.125, 0.625, 0.2908], ["Ge", 0.375, 0.875, 0.2908], ["Ge", 0.625, 0.125, 0.2908], ["Ge", 0.875, 0.375, 0.2908], ["Ge", 0.625, 0.625, 0.2908], ["Ge", 0.875, 0.875, 0.2908], ["Ge", 0.0, 0.0, 0.2493], ["Ge", 0.25, 0.25, 0.2493], ["Ge", 0.0, 0.5, 0.2493], ["Ge", 0.25, 0.75, 0.2493], ["Ge", 0.5, 0.0, 0.2493], ["Ge", 0.75, 0.25, 0.2493], ["Ge", 0.5, 0.5, 0.2493], ["Ge", 0.75, 0.75, 0.2493], ["Ge", 0.125, 0.375, 0.2077], ["Ge", 0.375, 0.125, 0.2077], ["Ge", 0.125, 0.875, 0.2077], ["Ge", 0.375, 0.625, 0.2077], ["Ge", 0.625, 0.375, 0.2077], ["Ge", 0.875, 0.125, 0.2077], ["Ge", 0.625, 0.875, 0.2077], ["Ge", 0.875, 0.625, 0.2077], ["Ge", 0.0, 0.25, 0.1662], ["Ge", 0.25, 0.0, 0.1662], ["Ge", 0.0, 0.75, 0.1662], ["Ge", 0.25, 0.5, 0.1662], ["Ge", 0.5, 0.25, 0.1662], ["Ge", 0.75, 0.0, 0.1662], ["Ge", 0.5, 0.75, 0.1662], ["Ge", 0.75, 0.5, 0.1662], ["Ge", 0.125, 0.125, 0.1246], ["Ge", 0.375, 0.375, 0.1246], ["Ge", 0.125, 0.625, 0.1246], ["Ge", 0.375, 0.875, 0.1246], ["Ge", 0.625, 0.125, 0.1246], ["Ge", 0.875, 0.375, 0.1246], ["Ge", 0.625, 0.625, 0.1246], ["Ge", 0.875, 0.875, 0.1246], ["Ge", 0.0024, 0.9982, 0.0814], ["Ge", 0.2443, 0.2549, 0.0836], ["Ge", 0.9975, 0.5018, 0.0819], ["Ge", 0.2536, 0.7478, 0.0822], ["Ge", 0.5035, 0.9976, 0.0817], ["Ge", 0.7569, 0.2434, 0.0807], ["Ge", 0.5033, 0.4963, 0.0845], ["Ge", 0.7447, 0.756, 0.0824], ["Ge", 0.119, 0.3744, 0.0381], ["Ge", 0.3721, 0.1275, 0.0456], ["Ge", 0.1344, 0.8751, 0.0397], ["Ge", 0.3786, 0.6165, 0.0422], ["Ge", 0.6268, 0.3734, 0.0424], ["Ge", 0.8724, 0.1082, 0.0353], ["Ge", 0.6292, 0.8815, 0.0345], ["Ge", 0.8772, 0.6378, 0.0427], ["Ge", 0.0236, 0.2207, 0.9957], ["Ge", 0.2438, 0.0249, 0.0005], ["Ge", 0.9994, 0.763, 0.9964], ["Ge", 0.2728, 0.4759, 0.0006], ["Ge", 0.482, 0.26, 0.0049], ["Ge", 0.7771, 0.9696, 0.9819], ["Ge", 0.5166, 0.7238, 0.0004], ["Ge", 0.7331, 0.5231, 0.0052], ["Zn", 0.0333, 0.9061, 0.9262], ["Zn", 0.7205, 0.0762, 0.6498], ["O", 0.1248, 0.575, 0.8258], ["O", 0.1902, 0.6932, 0.5975], ["O", 0.0637, 0.043, 0.7193], ["O", 0.2303, 0.225, 0.5544], ["O", 0.5647, 0.5237, 0.6339], ["O", 0.2934, 0.1391, 0.6677], ["O", 0.7637, 0.1033, 0.954], ["O", 0.4582, 0.2587, 0.6176], ["Zn", 0.6371, 0.2127, 0.7146], ["O", 0.4844, 0.1774, 0.7325], ["O", 0.2875, 0.915, 0.8803], ["Zn", 0.0981, 0.6555, 0.484], ["Hf", 0.5463, 0.3379, 0.8308], ["Zn", 0.8965, 0.8958, 0.7995], ["O", 0.7513, 0.8598, 0.8345], ["O", 0.8621, 0.9771, 0.665], ["Zn", 0.3334, 0.3033, 0.6588], ["Zn", 0.4261, 0.3167, 0.9257], ["O", 0.7731, 0.4514, 0.9599], ["Zn", 0.2227, 0.1601, 0.4941], ["Hf", 0.6649, 0.4563, 0.9094], ["Zn", 0.1164, 0.8425, 0.6065], ["O", 0.0573, 0.0348, 0.8923], ["Zn", 0.0941, 0.3228, 0.5512], ["Zn", 0.0665, 0.3678, 0.6326], ["O", 0.3258, 0.9782, 0.9597], ["Zn", 0.0962, 0.1715, 0.8032], ["Zn", 0.1066, 0.5865, 0.5605], ["O", 0.4287, 0.4631, 0.5579], ["O", 0.006, 0.2032, 0.6458], ["O", 0.5503, 0.7722, 0.8698], ["Zn", 0.7257, 0.8652, 0.7088], ["Hf", 0.2984, 0.5715, 0.8268], ["Zn", 0.1085, 0.6214, 0.9311], ["O", 0.703, 0.2514, 0.6638], ["Zn", 0.3703, 0.0508, 0.9084], ["Zn", 0.3254, 0.5537, 0.7204], ["O", 0.782, 0.0953, 0.5954], ["O", 0.2278, 0.744, 0.4633], ["O", 0.3386, 0.7226, 0.7994], ["Hf", 0.9911, 0.8741, 0.6961], ["Hf", 0.3714, 0.3105, 0.7551], ["Zn", 0.384, 0.8027, 0.8519], ["O", 0.8031, 0.6241, 0.5918], ["O", 0.1002, 0.8113, 0.7386], ["Zn", 0.5965, 0.9373, 0.8461], ["Zn", 0.2735, 0.8005, 0.682], ["O", 0.9715, 0.966, 0.4623], ["O", 0.29, 0.4849, 0.7724], ["O", 0.4098, 0.7668, 0.6435], ["Zn", 0.591, 0.5239, 0.5774], ["Zn", 0.1166, 0.4256, 0.7673], ["Zn", 0.051, 0.4268, 0.8488], ["Zn", 0.1882, 0.9537, 0.7512], ["O", 0.1357, 0.8877, 0.6608], ["Zn", 0.8204, 0.7176, 0.9334], ["O", 0.0172, 0.7019, 0.5296], ["O", 0.0736, 0.5256, 0.4487], ["O", 0.636, 0.632, 0.984], ["O", 0.8606, 0.9032, 0.7424], ["Hf", 0.6838, 0.6817, 0.8421], ["Zn", 0.8168, 0.1555, 0.8276], ["O", 0.5347, 0.0065, 0.8957], ["O", 0.5191, 0.2027, 0.9589], ["O", 0.0171, 0.4423, 0.5803], ["O", 0.4375, 0.513, 0.4637], ["Zn", 0.7148, 0.9757, 0.563], ["Zn", 0.8672, 0.7163, 0.5517], ["O", 0.0376, 0.566, 0.7504], ["O", 0.4107, 0.2163, 0.8139], ["Zn", 0.8846, 0.555, 0.7732], ["O", 0.3117, 0.6584, 0.8798], ["O", 0.5872, 0.6165, 0.5271], ["O", 0.8476, 0.6177, 0.8254], ["Zn", 0.1322, 0.1124, 0.673], ["O", 0.643, 0.5956, 0.4344], ["Zn", 0.2891, 0.2845, 0.8516], ["O", 0.0638, 0.9861, 0.5854], ["O", 0.6399, 0.4901, 0.8469], ["Zn", 0.2398, 0.5719, 0.634], ["O", 0.5549, 0.0217, 0.6582], ["Hf", 0.472, 0.7957, 0.7622], ["O", 0.698, 0.3782, 0.584], ["Zn", 0.945, 0.0642, 0.6167], ["O", 0.3674, 0.3915, 0.7041], ["O", 0.941, 0.0827, 0.7996], ["Zn", 0.7164, 0.5795, 0.4897], ["Zn", 0.3462, 0.3315, 0.5796], ["O", 0.5218, 0.8899, 0.4913], ["Zn", 0.4673, 0.0162, 0.7104], ["O", 0.9269, 0.8974, 0.9762], ["O", 0.1334, 0.7845, 0.9497], ["O", 0.2156, 0.528, 0.5165], ["O", 0.5833, 0.9021, 0.735], ["Zn", 0.2892, 0.8287, 0.933], ["Zn", 0.597, 0.3579, 0.6351], ["O", 0.7081, 0.2739, 0.8116], ["O", 0.7828, 0.09, 0.8771], ["Zn", 0.5649, 0.847, 0.9217], ["O", 0.3433, 0.8949, 0.7276], ["Zn", 0.8116, 0.4258, 0.8392], ["Zn", 0.6004, 0.7851, 0.5294], ["O", 0.2358, 0.4065, 0.6236], ["O", 0.1194, 0.2707, 0.8533], ["O", 0.9254, 0.801, 0.8958], ["Zn", 0.822, 0.929, 0.8848], ["O", 0.9349, 0.7158, 0.676], ["O", 0.7497, 0.4909, 0.748], ["Zn", 0.3905, 0.5937, 0.9239], ["O", 0.5022, 0.4729, 0.9285], ["Zn", 0.4601, 0.0034, 0.5441], ["Zn", 0.0324, 0.5818, 0.6932], ["Zn", 0.2107, 0.0518, 0.5671], ["Zn", 0.844, 0.4659, 0.5707], ["O", 0.541, 0.0906, 0.445], ["O", 0.3055, 0.2093, 0.9037], ["O", 0.6699, 0.7662, 0.6654], ["Zn", 0.8025, 0.6849, 0.6426], ["O", 0.4694, 0.9235, 0.8086], ["O", 0.1381, 0.1238, 0.9771], ["O", 0.724, 0.6217, 0.8995], ["O", 0.4483, 0.7515, 0.952], ["O", 0.3689, 0.7408, 0.5361], ["Zn", 0.4145, 0.0902, 0.6296], ["O", 0.2449, 0.5411, 0.9543], ["Zn", 0.8743, 0.2928, 0.6782], ["O", 0.4757, 0.6459, 0.7236], ["O", 0.883, 0.3857, 0.4281], ["Zn", 0.6801, 0.221, 0.5722], ["O", 0.3652, 0.8972, 0.4341], ["O", 0.296, 0.0183, 0.5151], ["Zn", 0.0971, 0.7054, 0.7814], ["Zn", 0.3565, 0.7954, 0.5896], ["Zn", 0.5921, 0.5448, 0.756], ["O", 0.9541, 0.6465, 0.9626], ["O", 0.8104, 0.2117, 0.7289], ["O", 0.8262, 0.48, 0.514], ["Zn", 0.1691, 0.4064, 0.4765], ["O", 0.3522, 0.9781, 0.5911], ["O", 0.0365, 0.8179, 0.8222], ["Zn", 0.3219, 0.8606, 0.4951], ["Zn", 0.7964, 0.3378, 0.7657], ["Zn", 0.981, 0.6825, 0.8573], ["Zn", 0.5581, 0.8645, 0.6331], ["O", 0.8184, 0.3559, 0.8916], ["Zn", 0.8956, 0.3516, 0.4872], ["Zn", 0.1352, 0.9408, 0.8496], ["O", 0.1442, 0.1129, 0.4353], ["O", 0.993, 0.2717, 0.9449], ["O", 0.0509, 0.294, 0.4986], ["Zn", 0.8621, 0.192, 0.9154], ["O", 0.515, 0.4001, 0.775], ["O", 0.3856, 0.4276, 0.848], ["O", 0.7571, 0.2431, 0.467], ["O", 0.9393, 0.389, 0.8023], ["Zn", 0.6279, 0.137, 0.9173], ["O", 0.3657, 0.3556, 0.9853], ["O", 0.1923, 0.2737, 0.7679], ["O", 0.9745, 0.4305, 0.6748], ["O", 0.2032, 0.0284, 0.803], ["O", 0.2136, 0.6291, 0.6858], ["Zn", 0.631, 0.1493, 0.4857], ["Hf", 0.3919, 0.574, 0.5165], ["Zn", 0.9256, 0.4375, 0.9307], ["O", 0.6027, 0.1096, 0.5387], ["Zn", 0.1308, 0.1802, 0.9085], ["Zn", 0.5283, 0.6497, 0.6678], ["O", 0.2776, 0.2847, 0.4582], ["O", 0.5815, 0.2891, 0.8873], ["O", 0.7252, 0.8687, 0.9407], ["O", 0.8024, 0.7235, 0.4622], ["Zn", 0.8708, 0.8624, 0.4847], ["O", 0.5924, 0.6864, 0.7917], ["Zn", 0.9106, 0.0812, 0.7421], ["O", 0.5732, 0.8825, 0.5764], ["O", 0.0165, 0.5295, 0.8938], ["O", 0.7788, 0.8499, 0.5315], ["Zn", 0.3687, 0.0541, 0.8093]]}, "definitions": "The barrier for holes is the channel's valence edge less the insulator's, and that for electrons is the insulator's conduction edge less the channel's. By our own rule, the glass's valence edge passes over one filled level for every 20 anions, which in oxides usually puts it 0.2 to 0.7 eV under the highest, and with nitrogen can put it further. Its conduction edge passes over up to as many empty levels that are spread over fewer than ten atoms.", "run_times": ["r²SCAN and HSE06 on the channel's crystal in our DFT code (8 atoms): 44 s on 16 vCPUs (Intel Xeon).", "melt, quench and vibrations of the glass with PET-MAD, 6 runs (134 atoms): 1,139 to 3,505 s each on 4 vCPUs (AMD EPYC, Intel Xeon).", "r²SCAN relaxation of the glass in our DFT code, 6 runs (134 atoms): 157 to 312 s each on 16 vCPUs (AMD EPYC, Intel Xeon).", "levels of the glass in our DFT code, once with HSE06 and twice with dielectric-dependent PBE0, 6 runs (134 atoms): 590 to 1,061 s each on 16 vCPUs (AMD EPYC, Intel Xeon).", "melt and quench of the insulator on the channel with PET-MAD, 10 runs (268 atoms): 628 to 1,783 s each on 16 vCPUs (AMD EPYC, Intel Xeon).", "r²SCAN relaxation of the stack in our DFT code, 10 runs (268 atoms): 298 to 1,654 s each on 16 vCPUs (AMD EPYC, Intel Xeon)."]}